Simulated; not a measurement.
{"formula": "TiCoSb", "space_group": "F-43m", "property": "surface energy and band edges", "of": {"face": "(1 0 0)", "terminations": ["TiSb, with Co at 1.46 Å beneath it as cut", "Co, with TiSb at 1.46 Å beneath it as cut"]}, "method": {"name": "r²SCAN on a slab, with HSE06 for the band edges that are marked so", "program": "dft", "known_error": "We haven't tested such a face's values against measurement."}, "notes": ["The slab has no spin, so any moment that Co would take up at the face is left out.", "The surface stress is rough: in our test on one face of a metal, it went from 0.8 to 1.9 N/m with the mesh and the thickness.", "The cut breaks 11.7 Co–Sb (2.53 Å), 11.7 Ti–Co (2.53 Å) and 11.7 Ti–Sb (2.93 Å) bonds per nm², for the two new faces together.", "The slab's two sides differ, so its energy and stress are their means, and any pair of numbers is in the order of the terminations.", "The slab is bare and stoichiometric. A learned potential (PET-OMat) chose its cut and starting positions, from which r²SCAN relaxed it, with its middle held. A reconstruction may have been missed.", "The values leave out spin–orbit coupling.", "The remaining notes are on the crystal's structure and ground state.", "The gap in r²SCAN is typically 20 to 30% too narrow, by our tests."], "caution": "Some of these results are doubtful; see the notes after them.", "structure": {"cell": {"a": 5.853}, "sites": [["Ti", "4a", 0, 0, 0], ["Co", "4c", 0.25, 0.25, 0.25], ["Sb", "4b", 0.5, 0.5, 0.5]], "relaxed_in": "r²SCAN", "starting_structure": "a calculated one from the Materials Project", "slab": {"atoms": 21, "thickness_A": 20.5, "surface_cell": {"a": 4.14, "b": 4.14, "gamma": 90.0}}}, "values": {"mean_surface_energy_J_per_m2": 2.25, "ionisation_energy_eV": null, "electron_affinity_eV": null, "mean_tensile_surface_stress_averaged_over_directions_N_per_m": 1.5, "outer_atoms_move_out_from_slab_middle_A": [{"Ti": -0.12, "Sb": 0.13}, {"Co": -0.18}]}, "ground_state": {"method": "r²SCAN", "program": "dft", "energy_above_hull_meV_per_atom": 0, "magnetic_order": "none"}, "notes_on_the_results": {"notes": ["Once relaxed, the slab seems to have an electric field inside, which tilts its levels from one face to the other. So its levels are unreliable, and aren't given as values.", "The slab has no gap, because its faces have states of their own or charge passes between them. Moments or a larger reconstruction could open a gap and lower the energy.", "Another cut of this face gives 2.14 J/m²."]}, "run_times": {"this_property": ["The learned potential PET-OMat, first guess at the structure, which DFT may not use (3 atoms): 7 s on 4 vCPUs (AMD EPYC).", "The learned potential PET-OMat, screening and relaxations of candidate slabs, 3 runs (at most 128 atoms): from 13 s (1 face) to 81 s (7 faces) on 16 vCPUs (AMD EPYC), summing to 2.0 min.", "r²SCAN relaxation in a fixed cell, 5 runs (cell with vacuum): from 19 s (15 atoms, 16 k-points, 4 steps) to 91 s (24 atoms, 12 k-points, 5 steps) on 4 vCPUs, summing to 4.1 min.", "r²SCAN relaxation in a fixed cell, 6 runs (cell with vacuum): from 14 s (15 atoms, 81 k-points, 4 steps) to 45 s (42 atoms, 49 k-points, 2 steps) on 16 vCPUs (AMD EPYC), summing to 2.9 min.", "r²SCAN single point, 15 runs: from 6 s (3 atoms, 225 k-points) to 4.1 min (30 atoms, 100 k-points, cell with vacuum) on 4 vCPUs, summing to 11 min.", "r²SCAN single point, 7 runs (cell with vacuum): from 22 s (15 atoms, 196 k-points) to 90 s (42 atoms, 100 k-points) on 16 vCPUs (AMD EPYC), summing to 5.0 min.", "r²SCAN single point with band energies (33 atoms, 35 k-points, bands at 33 k-points, cell with vacuum): 62 s on 16 vCPUs (AMD EPYC).", "r²SCAN single point with band energies, 2 runs (3 atoms, bands at 1 k-point): 5 s (7×7×7 k-mesh) and 5 s (5×5×5 k-mesh) on 4 vCPUs (AMD EPYC).", "HSE06 single point with band energies (3 atoms, 7×7×7 k-mesh, bands at 5 k-points): 14 s on 16 vCPUs (AMD EPYC).", "HSE06 single point, 4 runs (cell with vacuum): from 2.6 min (15 atoms, 25 k-points) to 57 min (30 atoms, 16 k-points) on 16 vCPUs (AMD EPYC), summing to 78 min.", "Together these used 25 vCPU-hours.", "These runs were for 4 cuts of its faces together."]}}